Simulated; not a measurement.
{"formula": "Ba6Te3SI2", "space_group": "C2/m", "property": "electric field gradients and quadrupole couplings", "method": {"name": "r²SCAN+rVV10", "program": "dft", "known_error": "In our tests on 74 crystals, 83 quadrupole couplings of various elements lay typically 10% from the measured ones, and within 25% four times in five, though small ones can be far off."}, "notes": ["The gradients are for atoms at rest. Vzz is the tensor's principal value of largest size. A coupling is the size of eQVzz/h, for the isotope's tabulated quadrupole moment Q (Stone, IAEA, INDC(NDS)-0833, 2021). A site's number counts its element's sites in the structure's order.", "Spin–orbit coupling is left out, which can move the gradients at and beside Te and I. In our tests it moved some heavy elements' by next to nothing, and Bi's in Bi₂Se₃ by over half."], "caution": "Some of these results are doubtful; see the notes after them.", "values": {"sites": {"Ba1": {"Vzz_1e21_V_per_m2": -2.77, "asymmetry": 0.89, "isotope": "137Ba", "quadrupole_coupling_size_MHz": 15.8, "highest_NQR_line_MHz": 8.87}, "Ba2": {"Vzz_1e21_V_per_m2": -3.37, "asymmetry": 0.73, "isotope": "137Ba", "quadrupole_coupling_size_MHz": 19.2, "highest_NQR_line_MHz": 10.4}, "Te1": {"Vzz_1e21_V_per_m2": 6.31, "asymmetry": 0.57}, "Te2": {"Vzz_1e21_V_per_m2": -3.65, "asymmetry": 0.77}, "S": {"Vzz_1e21_V_per_m2": -0.71, "asymmetry": 0.42, "isotope": "33S", "quadrupole_coupling_size_MHz": 1.19, "highest_NQR_line_MHz": 0.611}, "I": {"Vzz_1e21_V_per_m2": -4.66, "asymmetry": 0.0, "Vzz_axis": "at 54° to its shortest bond (to Ba)", "isotope": "127I", "quadrupole_coupling_size_MHz": 77.5, "highest_NQR_line_MHz": 23.3}}}, "structure": {"cell": {"a": 8.503, "b": 14.674, "c": 8.288, "beta": 109.89}, "sites": [["Ba", "4i", 0.276, 0, 0.7535], ["Ba", "8j", 0.2369, 0.3452, 0.7476], ["Te", "2a", 0, 0, 0], ["Te", "4g", 0, 0.3247, 0], ["S", "2d", 0, 0.5, 0.5], ["I", "4h", 0, 0.1649, 0.5]], "relaxed_in": "r²SCAN+rVV10", "starting_structure": "a calculated one from the Alexandria database"}, "ground_state": {"method": "r²SCAN+rVV10", "program": "dft", "energy_above_hull_meV_per_atom": 25, "magnetic_order": "none"}, "notes_on_the_results": {"notes": ["By Löwdin's projections, I's p orbital along the axis of Vzz holds 1.76 electrons, and the two across it 1.74 each on average. These counts move charge from anions to cations, so they compare only between sites with like neighbours, and to about 0.03 electron. In our tests an imbalance of under 0.2 electron followed the gradient poorly.", "At Ba1, Ba2, Te1, Te2 and S, a coarser mesh of k-points may change the gradient by up to a quarter, or by 0.04 × 10²¹ V/m² where it is small.", "Where the asymmetry is near 1, Vzz's sign and axis say little."]}, "run_times": {"this_property": ["r²SCAN+rVV10 single point with electric field gradients, 2 runs (12 atoms): 16 s (192 k-points) and 59 s (432 k-points) on 16 vCPUs.", "r²SCAN+rVV10 single point (12 atoms, 192 k-points): 30 s on 16 vCPUs (Intel Xeon).", "Together these used 28 vCPU-minutes."]}}